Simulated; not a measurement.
{"formula": "PdSeO3", "space_group": "P2_1/m", "property": "point defect", "of": {"defect": "Cl on O's site", "site": ["O", "4f", 0.2966, 0.5395, 0.2901]}, "method": {"name": "HSE06 supercell at one k-point, with the atoms held where r²SCAN+rVV10 left them after a search in PBEsol, and corrected for its size", "program": "VASP 6.6.1, with our DFT code for the band gap and the permittivities, and pydefect 0.10.1 for the correction", "known_error": "Twenty donors' levels were 0.13 eV from measured ones on average, but the eight deeper than 0.1 eV were 0.3 off and the worst 1.2."}, "notes": ["Charges from +1 to −1 were calculated, in a supercell of 60 atoms whose images lie 9.9 Å apart. There, at one mean-value k-point, away from Γ, VASP relaxed 13 defect structures with PBEsol, and then, with r²SCAN+rVV10, the best at each charge that the defect held. A relaxation stops, often at its first step in the second functional, once it is predicted to gain under 4 meV more in the first or 8 meV in the second, and that gain is counted. One that runs out of steps may have up to 50 meV left. The size correction (after Kumagai and Oba) uses a static permittivity of 5.1 to 7.5 by axis. Of two sites it is on the one that is lowest at a charge of +1, by 0.13 eV in PBEsol. Its other charges were started only there, and on another site its levels may differ.", "Only the nearest neighbours are listed, so longer bonds may be left out.", "In such a compound of Pd, HSE06's gap may be too wide as well as too narrow, and the levels' depths err with it.", "The remaining notes are on the crystal's structure and ground state.", "In our tests on compounds of Rh, Ir, Pd, Pt or Au with oxygen or a halogen, the gap in r²SCAN+rVV10 was typically 30 to 50% narrower than HSE06's, which may itself be too wide."], "caution": "Some of these results are doubtful; see the notes after them.", "values": {"host_band_gap_eV": 2.84, "stable_charges": [1, 0], "further_charges_may_be_stable": true, "transition_levels": [{"charges": "+1/0", "above_valence_band_eV": 1.22, "below_conduction_band_eV": 1.62}]}, "structure": {"cell": {"a": 3.87, "b": 6.385, "c": 6.112, "beta": 96.4}, "sites": [["Pd", "2a", 0, 0, 0], ["Se", "2e", 0.4376, 0.25, 0.6696], ["O", "2e", 0.2926, 0.25, 0.9411], ["O", "4f", 0.2966, 0.5395, 0.2901]], "relaxed_in": "r²SCAN+rVV10", "starting_structure": "a measured one from the Crystallography Open Database"}, "ground_state": {"method": "r²SCAN+rVV10", "program": "our DFT code", "energy_above_hull_meV_per_atom": 5, "magnetic_order": "none"}, "notes_on_the_results": {"notes": ["VASP then ran HSE06 on three of the defect's structures and on the perfect cell, with the atoms held. Those are the states that were stable in r²SCAN or might become so, and the hybrid hasn't tested any other charge. The valence-band top is the perfect cell's highest level, moved by r²SCAN's step from its k-point to the true top, and the gap of 2.8 eV is HSE06's by our DFT code.", "A charge of −1 isn't counted, since its last carriers may belong to the host, and stay near the defect only in so small a cell. But it may be a real state of the defect.", "As the Fermi level rises through the gap, the defect's charge seems to go from +1 to 0, then −1. (+1/0) lies 1.22 eV above the valence-band top and 1.62 eV below the conduction-band bottom. (0/−1) isn't settled, and came out 2.38 eV above the valence-band top and 0.47 eV below the conduction-band bottom.", "Counting from the valence-band top, the study from r²SCAN+rVV10's energies, in the same gap, has (+1/0) at 1.18 eV.", "At a charge of +1, it has 1 Pd at 2.25 Å and 1 Se at 2.37 Å, where O had 1 Se at 1.69 Å and 1 Pd at 2.02 Å, and lies 0.3 Å off the site. At a charge of 0, with one unpaired electron and 54% of the atoms' spin on one Se, it has 1 Pd at 2.22 Å, where O had 1 Se at 1.69 Å and 1 Pd at 2.02 Å (of which 1 Se is now 2.80 Å away), and lies 0.4 Å off the site, and one Se atom has moved 0.8 Å away from the defect's site. At a charge of −1, it has 1 Pd at 2.21 Å, where O had 1 Se at 1.69 Å and 1 Pd at 2.02 Å (of which 1 Se is now 3.04 Å away), and lies 0.4 Å off the site, and one Se atom has moved 1.0 Å away from the defect's site."]}, "run_times": {"this_property": ["Our DFT code, r²SCAN single point, 2 runs (10 atoms): 4 s (60 k-points) and 9 s (240 k-points) on 4 vCPUs (Intel Xeon 6975P-C).", "Our DFT code, r²SCAN single point with band energies, 4 runs (10 atoms): from 6 s (60 k-points, bands at 29 k-points) to 31 s (60 k-points, bands at 144 k-points) on 4 vCPUs (Intel Xeon), summing to 61 s.", "Our DFT code, HSE06 single point with band energies (10 atoms, 112 k-points, bands at 3 k-points): 76 s on 16 vCPUs (AMD EPYC).", "Our DFT code, r²SCAN DFPT Γ-point phonons, permittivity and Born charges with their ground state (10 atoms, 108 k-points, further k-points of its own for the field's response): 64 s on 4 vCPUs (AMD EPYC 9R45).", "pydefect, finite-size charge corrections, 14 runs: 2 to 3 s each on 4 vCPUs, summing to 36 s.", "Its runs, timed or not, include those on the perfect crystal, and the semilocal search for the defect's structures."]}}